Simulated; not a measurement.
{"formula": "Ti3Se4", "space_group": "C2/m", "property": "dilute substitutional solute", "of": {"solute": "Sn"}, "method": {"name": "r²SCAN supercell, relaxed in a fixed cell and corrected for its strain", "program": "dft", "known_error": "In pure non-magnetic metals, plain r²SCAN missed 22 measured heats of solution by 0.13 eV on average and up to 0.5, 32 changes of volume by 0.6 Å³ and up to 3.8, with transition metals' the worst, and 18 bindings with a vacancy by 0.07 eV and up to 0.2, and all three heats at saturation were 0.3 to 0.7 eV too high; no compound was checked; no magnet was checked in this functional."}, "notes": ["One atom of Sn took the place of one of Se or Ti in an antiferromagnetic supercell of 70 atoms that repeats every 11.4 Å, and the atoms were relaxed in the fixed cell. Each of four unlike sites was calculated.", "An element's sites are numbered in the order in which the structure lists them.", "The remaining notes are on the crystal's structure and ground state.", "A real form can lie above another if it is made at high pressure or temperature. DFT can also misrank two forms, as r²SCAN puts rutile above anatase, and hcp Co above bcc.", "Without a U, r²SCAN can turn an insulating sulfide or selenide with moments into a metal, as r²SCAN did GaV₄S₈ in our tests, though most such metals had no gap in HSE06 either.", "r²SCAN can give a metal moments that are too large, or that the real one lacks, and can choose the wrong order."], "caution": "The crystal's structure or ground state is in some doubt; see the notes after the results.", "values": {"replaces": "Se", "site": ["Se", "4i", 0.3656, 0, 0.0292], "heat_of_solution_from_its_element_eV": 1.08, "chemical_potential_of_the_replaced_atom_for_that_heat_from_its_element_eV": -1.81, "heat_of_solution_at_saturation_eV": 1.08, "change_of_volume_Å3_per_solute_atom": 3.5}, "structure": {"cell": {"a": 13.638, "b": 3.614, "c": 6.459, "beta": 117.57}, "sites": [["Ti", "2a", 0, 0, 0], ["Ti", "4i", 0.2523, 0, 0.2944], ["Se", "4i", 0.1133, 0, 0.4523], ["Se", "4i", 0.3656, 0, 0.0292]], "relaxed_in": "r²SCAN", "starting_structure": "a calculated one from the Materials Project"}, "ground_state": {"method": "r²SCAN", "program": "dft", "energy_above_hull_meV_per_atom": 10, "magnetic_order": "antiferromagnetic", "kind_of_order_is_decided_in_this_method": false}, "notes_on_the_results": {"notes": ["Its heat of solution on Se2 is 1.08 eV, counted from grey Sn (space group Fd-3m). That is for the growth of the host that favours the solute most, with a chemical potential, counted from the element at 0 K, of −1.81 eV for Se, in equilibrium with solid TiSe (structure by analogy). The heat would be 1.38 eV on Se1, 1.79 eV on Ti2 and 1.82 eV on Ti1, in the growth that favours each. So those differences needn't be site preferences. The Sn prefers the site of Se2 to that of Ti2 by 1.25 eV where the host is grown poorest in Se, and the site of Se2 to that of Ti2 by 0.30 eV where it is poorest in Ti. None of the compounds of Sn that were calculated would form first in that growth, so the heat at saturation is the same. The higher the heat at saturation, the less dissolves. r²SCAN puts grey tin about 0.1 eV too low beside the metal, which raises a heat that is counted from it.", "With the Sn on Se2, relaxing moves the nearest atoms: 5 Ti by 0.04 Å outwards on average. The Sn ends 0.26 Å off the site, and as nearest neighbours has 5 Ti at 2.73 to 2.84 Å. By the cell's stress and the host's bulk modulus, each atom of Sn would swell the crystal by 3.5 Å³, or 17% of a mean atom's volume. The Sn itself has next to no moment. The cell has a net moment of 0.12 μB.", "On Se1 the Sn would change the volume by +1.1 Å³, and has 4 Ti at 2.68 to 2.74 Å and 1 Se at 3.14 Å. On Ti2 it would change the volume by +14.8 Å³, and has 6 Se at 2.68 to 2.85 Å. On Ti1 it would change the volume by +18.0 Å³, and has 6 Se at 2.79 Å and 2 Ti at 3.18 Å.", "No site between the atoms was calculated. Each cell was relaxed again after the Sn had been pushed 0.3 Å off its place, so that no symmetry could hold it. That lowered the cell's energy by 0.03 eV for the lone Sn on Ti2, and the results above are for that form. A lower form may still have been missed. Zero-point motion and the entropy of vibrations are left out.", "The remaining notes are on the crystal's structure and ground state.", "The crystal lies 10 meV per atom above another structure of this formula, one from the Materials Project in space group P6_3/m.", "The magnetic order is undecided, since the lowest states are too close to rank with confidence."]}, "run_times": {"this_property": ["Choice of a supercell: 2 s on 16 vCPUs (AMD EPYC).", "r²SCAN single point (14 atoms, 625 k-points, spin-polarised): 43 s on 16 vCPUs (AMD EPYC).", "r²SCAN single point, 8 runs (spin-polarised): from 35 s (14 atoms, 625 k-points) to 45 min (70 atoms, 5×5×5 k-mesh) on 16 vCPUs (AMD EPYC), summing to 98 min.", "r²SCAN single point, 2 runs (70 atoms, 5×5×5 k-mesh, spin-polarised): 7.2 to 23 min each on 32 vCPUs.", "r²SCAN relaxation in a fixed cell, 13 runs (70 atoms, 18 k-points, spin-polarised): from 1.9 min (4 steps) to 11 min (6 steps) on 16 vCPUs (AMD EPYC), summing to 78 min.", "Together these used 63 vCPU-hours.", "Its runs, timed or not, include those on the perfect crystal, but not any shared ones behind its elements' energies and its competing phases."]}}